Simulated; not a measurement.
{"formula": "Ba3Pd8Pt", "space_group": "R-3m", "property": "optical response and colour of a metal", "method": {"name": "r²SCAN", "program": "dft", "known_error": "In our tests on 21 metals, its reflectance near 633 nm missed the measured one by 4 percentage points in the median, but by 19 to 28 in copper, TiN and AuAl₂, and in an earlier test by 38 in VN."}, "notes": ["The spectrum is that of independent particles, without local fields or spin–orbit coupling. The free electrons' damping isn't calculated, but taken as 0.1 eV. The transitions between bands are smeared by 0.1 eV, and their lifetimes, which would smooth peaks and dips, are left out.", "A reflectance is a flat surface's at normal incidence, and the colour is that of its mirror reflection in daylight. They and ε are means over polarisations. The film is free-standing and has that mean ε, and the sunlight is AM1.5G. The sphere is far smaller than the wavelength, and a value for a range is a mean over photon energy.", "The lowest plasmon is taken as the first energy at which ε₁ rises through zero with an ε₂ under 2, or under 5 if that zero is sharp. The strongest peak of energy loss can lie far higher. Over 8 eV ε₁ often grazes zero, so the plasmon can be many eV wide, and another zero could have counted. Its energy hasn't been tested against measurement."], "structure": {"cell": {"a": 5.597, "c": 27.009}, "sites": [["Ba", "3a", 0, 0, 0], ["Ba", "6c", 0, 0, 0.1396], ["Pd", "6c", 0, 0, 0.3318], ["Pd", "18h", 0.1666, 0.8334, 0.4158], ["Pt", "3b", 0, 0, 0.5]], "relaxed_in": "r²SCAN", "starting_structure": "a guess, made by putting other elements into another crystal's structure, and relaxing or resizing it with learned potentials"}, "values": {"unscreened_plasma_energy_of_free_electrons_eV": 2.37, "least_unscreened_plasma_energy_over_polarisations_eV": 1.72, "polarisation_of_plasmon_and_onset": "across c", "lowest_plasmon_eV": 22.12, "interband_onset_eV": null, "reflectance_percent": {"450 nm": 50, "550 nm": 51, "633 nm": 51, "650 nm": 51}, "permittivity_at_633_nm": {"ε1": 0.7, "ε2": 19}, "interband_ε2": {"0.5 eV": 40, "0.75 eV": 27, "1 eV": 26, "1.25 eV": 27, "1.5 eV": 27, "2 eV": 18, "3 eV": 13, "5 eV": 6.4}, "colour_CIELAB": {"L*": 77, "a*": -1, "b*": 1, "C*": 1}, "sunlight_absorbed_by_an_opaque_piece_percent": 47, "daylight_through_a_10_nm_film_percent": 26, "width_of_hyperbolic_range_eV": 0.0, "absorption_of_a_small_sphere_in_water_um2_per_um3": {"400 to 700 nm": 15, "700 to 1350 nm": 5.3}, "mean_interband_ε2_from_800_to_2500_nm": 27}, "ground_state": {"method": "r²SCAN", "program": "dft", "energy_above_hull_meV_per_atom": 0, "magnetic_order": "none"}, "notes_on_the_results": {"notes": ["The free electrons' plasma energy is 2.37 eV (2.6 across c and 1.7 along c). The plasmon is given for light polarised across c, where the crystal conducts best. That polarisation's ε₁ first rises through zero at 0.58 eV, but with an ε₂ of 24 that is too damped to count as a plasmon. The lowest zero that is sharp, or has little loss, is the plasmon at 22.12 eV.", "For light polarised across c, the ε₂ of the transitions between bands is already over 1 at 0.3 eV, the lowest energy that is looked at, so no onset is given. A clear window, in which it stays under 1 just above the plasmon, is looked for only where the plasmon lies under 5 eV.", "At 633 nm, by axis, ε is 5.2 + 15i across c and −8.3 + 27i along c. Depending on the polarisation, it reflects 45% across c and 65% along c, a contrast of 20 points.", "The absorption of a small sphere of it in water has no strong, clear peak between 0.5 and 5 eV, but rises to 77 μm² per μm³ by 5 eV. The sphere's plasmon needs ε₁ near −3.5 and a small ε₂.", "From 1.63 eV to 3.15 eV, ε₁ is negative for one polarisation and positive for another, and that is the widest of several such stretches. But to count as hyperbolic it has to be larger in size than ε₂ in both, and no such range is 0.05 eV wide. Within that stretch it comes nearest at 2.12 eV, where ε is 5.8 + 15i across c and −7.9 + 20i along c."]}, "run_times": {"this_property": ["r²SCAN single point with independent-particle optics (12 atoms, 256 k-points, 227 bands, k·p interpolation between the k-points): 2.0 min on 4 vCPUs (AMD EPYC)."]}}